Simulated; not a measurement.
{"formula": "BaPtWO6", "space_group": "P312", "property": "elastic stiffness", "method": {"name": "r²SCAN, from the stresses under strains of about 1% with the atoms relaxed, at 0 K", "program": "dft", "known_error": "In our tests of r²SCAN on semiconductors and insulators without moments, the bulk modulus was typically 6% from the measured one (167 crystals), and the shear modulus 4%, mostly too high (57)."}, "notes": ["The constants are the independent ones, in Voigt's notation, with x along a and y in the plane of a and b.", "The first three moduli are a polycrystal's, as Hill's means of Reuss's and Voigt's bounds, and they give the sound speeds and the Debye temperature. The hydrostatic bulk modulus is a single crystal's, in the limit of zero pressure. The minimum conductivity is Cahill's estimate of what vibrations alone would carry in the same solid fully disordered, at high temperature, and isn't the crystal's.", "An elastically stable crystal can still have unstable vibrations.", "The values leave out spin–orbit coupling.", "The remaining notes are on the crystal's structure and ground state.", "In our tests on compounds of Rh, Ir, Pd, Pt or Au with oxygen or a halogen, the gap in r²SCAN was typically 30 to 50% narrower than HSE06's, which may itself be too wide.", "With spin–orbit coupling a gap in r²SCAN is usually too narrow, so it needn't be nearer the real one than the gap without."], "values": {"bulk_modulus_GPa": 98.8, "shear_modulus_GPa": 34.8, "young_modulus_GPa": 93.4, "poisson_ratio": 0.34, "elastically_stable": true, "elastic_constants_GPa": {"C11": 187, "C12": 109, "C13": 64.3, "C33": 105, "C44": 33.5, "C15": -13.0}, "density_g_per_cm3": 7.34, "hydrostatic_bulk_modulus_GPa": 91.6, "bulk_modulus_bounds_GPa": [91.6, 106], "shear_modulus_bounds_GPa": [32.3, 37.3], "universal_anisotropy_index": 0.94, "bulk_over_shear_modulus": 2.84, "young_moduli_along_x_y_z_GPa": [104, 104, 76.9], "linear_compressibilities_along_x_y_z_per_TPa": [1.78, 1.78, 7.35], "longitudinal_sound_speed_km_per_s": 4.45, "transverse_sound_speed_km_per_s": 2.18, "mean_sound_speed_km_per_s": 2.44, "debye_temperature_K": 293, "minimum_lattice_thermal_conductivity_W_per_m_K": 0.79}, "structure": {"cell": {"a": 5.294, "c": 5.704}, "sites": [["Ba", "1a", 0, 0, 0], ["Pt", "1d", "1/3", "2/3", 0.5], ["W", "1f", "2/3", "1/3", 0.5], ["O", "6l", 0.388, 0.0126, 0.689]], "relaxed_in": "r²SCAN", "starting_structure": "a calculated one from the Alexandria database"}, "ground_state": {"method": "r²SCAN", "program": "dft", "energy_above_hull_meV_per_atom": 109, "magnetic_order": "none"}, "run_times": {"this_property": ["r²SCAN relaxation in a fixed cell for the elastic constants, 4 runs (9 atoms, 150 k-points): from 12 s (5 steps) to 14 s (6 steps) on 16 vCPUs (AMD EPYC), summing to 53 s.", "r²SCAN relaxation in a fixed cell for the elastic constants (9 atoms, 150 k-points, 1 step): 11 s on 4 vCPUs (AMD EPYC).", "Together these used 15 vCPU-minutes."]}}